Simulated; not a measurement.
{"formula": "Rb2Ce2ScS6", "space_group": "C2/m", "property": "band gap", "method": {"name": "HSE06, without phonons or spin–orbit coupling", "program": "The DFT code, with its own PAW data", "known_error": "We have no test on such magnets, and in our tests on 44 magnetic insulators of 3d metals HSE06 missed the measured gap by 0.7 eV on average."}, "notes": ["The remaining notes are on the crystal's structure and ground state.", "r²SCAN leaves the 4f electron of trivalent Ce at the Fermi level, which can make an insulator a metal. A partly filled 4f shell has several states in r²SCAN, and a calculation can end in one that is up to 0.1 eV per atom above the lowest.", "r²SCAN+rVV10 can give a metal moments that are too large, or that the real one lacks, and can choose the wrong order."], "caution": "The crystal's structure or ground state is in some doubt; see the notes after the results.", "values": {"band_gap_eV": 1.46, "gap_type": null, "least_direct_gap_eV": null, "sizes_of_the_largest_moments_within_atomic_spheres_μB": {"Ce": 0.99}}, "structure": {"cell": {"a": 6.977, "b": 11.98, "c": 8.061, "beta": 106.85}, "sites": [["Rb", "4g", 0, 0.1688, 0], ["Ce", "4h", 0, 0.3338, 0.5], ["Sc", "2c", 0, 0, 0.5], ["S", "4i", 0.2506, 0, 0.3139], ["S", "8j", 0.2216, 0.1592, 0.6871]], "relaxed_in": "r²SCAN+rVV10", "starting_structure": "a calculated one from the Alexandria database"}, "ground_state": {"method": "r²SCAN+rVV10", "program": "dft", "energy_above_hull_meV_per_atom": 32, "band_gap_eV": 0.0, "magnetic_order": "ferromagnetic", "kind_of_order_is_decided_in_this_method": false}, "notes_on_the_results": {"notes": ["By itself the majority spin has a gap of 1.46 eV, and the minority spin one of 2.39.", "The band edges were sought over the whole zone, but the least direct gap wasn't.", "HSE06's state is the lowest that the DFT code found in a search among other orbitals, spin states and valences, in the ground state's cell and magnetic order.", "It lies 29 meV per atom below the state that HSE06 reaches without a search, which has a gap of 0.21 eV.", "Atoms of Ce whose moments are alike in size in r²SCAN+rVV10, at about 0.55 μB, have from 0.00 to 0.99 μB in it.", "Its electrons have less symmetry than the structure, which wasn't relaxed in that state.", "A distortion would probably widen the gap.", "The search can miss a lower state, and doesn't try orders of the charges or orbitals that need a larger cell.", "The gap is from a k-mesh of 48 points, and changes by under 1% on one of 144.", "The structure was relaxed as a metal's, since r²SCAN+rVV10 leaves it no gap.", "The remaining notes are on the crystal's structure and ground state.", "The magnetic order is undecided, since the lowest states are too close to rank with confidence.", "The ground state's Fermi level lies less than 0.1 eV above a gap of about 1.3 eV, with 1 electron between them for every 11 atoms, and less than 0.1 eV below a gap of about 0.5 eV, with 1 hole between them for every 11 atoms."]}, "run_times": {"this_property": ["HSE06 single point (11 atoms, 48 k-points, spin-polarised): 75 s on 16 vCPUs (Intel Xeon).", "HSE06 search for a lower state of the electrons (11 atoms, 48 k-points, spin-polarised): 10 min on 16 vCPUs (Intel Xeon).", "HSE06 single point with a search for the band edges (11 atoms, 48 k-points, spin-polarised): 34 s on 16 vCPUs (Intel Xeon).", "HSE06 single point with a search for the band edges, on a denser k-mesh (11 atoms, 144 k-points, spin-polarised): 1.8 min on 16 vCPUs (Intel Xeon).", "HSE06 single point, repeated for the band edges of the state without a search (11 atoms, 48 k-points, spin-polarised): 65 s on 16 vCPUs (Intel Xeon).", "HSE06 single point for the band edges of the state without a search (11 atoms, 48 k-points, spin-polarised): 24 s on 16 vCPUs (Intel Xeon).", "Together these used 4.1 vCPU-hours."]}}